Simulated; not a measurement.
{"property": "binding energies and charge levels of a defect pair", "host": "hexagonal La₂O₃", "formula": "La2O3", "space_group": "P-3m1", "defect": "N on a site of O next to a vacancy of La", "symbol": "N_O–v_La", "method": "The defects' values and the gaps are calculated by DFT, and not measured. The main ones are the hybrid HSE06's, with PBE0's and r²SCAN's beside them where those were obtained. The program is the DFT code, a plane-wave PAW code, at 420 eV, with one mean-value k-point in each supercell. In every functional the cell is held at r²SCAN's lattice, and the host's sites and the distances between them are r²SCAN's. At each charge r²SCAN relaxed many starts in the small cell (sites, bonds made or broken, spins and random moves), and the best of those in the main cell. HSE06 then relaxed the best few at the charges that might be stable, with further starts where a carrier might settle on one atom. PBE0, whose gap is wider, relaxed HSE06's lowest states again. Charged cells have Kumagai and Oba's correction (Phys. Rev. B 89, 195205), by our own code, with the static permittivity. Band edges are the perfect crystal's in the same functional, a hybrid's from a coarse mesh plus r²SCAN's change to a fine one, and they aren't shifted to the measured gap. As a check of the size, r²SCAN's lowest structures were relaxed again in the large cell. There is no spin–orbit coupling, dispersion term or vibrational energy. Each run's spin is collinear and fixed. Open shells with no net spin were tried only on dangling bonds in a covalent crystal, or where some moments had turned over by themselves. Holes on separate anions were mostly tried only with parallel spins, so their net spin is undecided.", "known_error": "Against 60 measured levels of pairs, most of them in Si and none a deep one in an oxide, this method's HSE06 missed by 0.09 eV on average and by at most 0.42, so close levels or spins may be in the wrong order, and 14 of the 60 came out metastable or at or beyond a band's edge. Against 18 measured binding energies HSE06 missed by 0.21 eV on average and by at most 0.74, nearly always binding too strongly. Other functionals' values weren't checked against measurements. Levels in wide-gap oxides and nitrides are probably less sure, since they move with the share of exact exchange. The large cell moved about 95% of r²SCAN's levels and bindings by 0.09 eV or less, though it tends to move a layered host's further. Searching 61 defects again, with three times the random moves, found a lower state in HSE06 for 5 of them, by 0.2 to 0.5 eV, and at 7 of 183 stable charges.", "definitions": "The two parts are nearest neighbours of their kinds of site, and an interstitial lies beside its partner or on an atom beside it. A binding energy is the separate parts' energy less the pair's, so it's positive where they attract. At a fixed charge the parts share it in the cheapest way that their counted states allow, which may leave a hole (h⁺) or an electron (e⁻) to the crystal. At a given Fermi level each has its own stable charge, and electrons come and go at that level. A neutral defect is the lowest of its neutral state and its charged ones with their carriers given to the crystal, at the band's edge or self-trapped. Each charge has the lowest sites, shape and spin that were found for it, so a level may join states on unlike sites. Levels are thermodynamic. Stable charges, structures and unlabelled values are HSE06's. A level at or just beyond an edge is of a localised state, and may lie inside the real gap, above all where HSE06's is too narrow. Another functional's values are for the same charges, from its own valence band, and may lie outside its own gap. They're left out where no such state was obtained in it, or its lowest isn't counted. A state isn't counted if a carrier has over 30% of its weight spread on the far half of the atoms, so shallow, hydrogen-like levels are missing, and such a donor or acceptor shows as charged across the gap. Nor is one in which the host breaks down at an extreme charge, by joining its anions with more holes than the parts bring or by further atoms leaving their sites, though most that have a milder charge's shape do count, as do most pairs with v_O at +2. Such states weren't searched in full. A state's energy is its cell's less the perfect cell's, with its electrons exchanged at the valence band's top and no reservoir for its atoms. Its nearest atoms are in Å from its middle. An atom's moment is the spin in its share of the cell, which can be a neighbour's dangling bond's. A small v is a vacancy.", "notes_with_values_in_HSE06_unless_they_name_another_method": ["Some of these results are doubtful; see the notes after them."], "band_gap_eV": {"HSE06": 5.31, "PBE0": 6.05, "r2SCAN": 4.23}, "binding_energies": {"at_fixed_charge": [{"reaction": "N_O(+4) + v_La(0) → N_O–v_La(+4)", "binding_eV": {"HSE06": 5.02, "PBE0": 5.05, "r2SCAN": 5.05, "r2SCAN_in_the_large_cell": 5.12}}, {"reaction": "N_O(+3) + v_La(-1) → N_O–v_La(+2)", "binding_eV": {"HSE06": 4.56, "PBE0": 4.6, "r2SCAN": 4.75, "r2SCAN_in_the_large_cell": 4.7}}, {"reaction": "N_O(+4) + v_La(-3) → N_O–v_La(+1)", "binding_eV": {"HSE06": 3.48, "PBE0": 3.52, "r2SCAN": 3.65, "r2SCAN_in_the_large_cell": 3.72}}, {"reaction": "N_O(+3) + v_La(-3) → N_O–v_La(0)", "binding_eV": {"HSE06": 2.72, "PBE0": 2.75, "r2SCAN": 2.87, "r2SCAN_in_the_large_cell": 2.82}}, {"reaction": "N_O(0) + v_La(-3) → N_O–v_La(-3)", "binding_eV": {"HSE06": 0.03, "PBE0": 0.04, "r2SCAN": 0.08, "r2SCAN_in_the_large_cell": 0.11}}, {"reaction": "N_O(-1) + v_La(-3) → N_O–v_La(-4)", "binding_eV": {"HSE06": -0.71, "PBE0": -0.71, "r2SCAN": -0.66, "r2SCAN_in_the_large_cell": -0.71}}], "by_fermi_level_in_HSE06": [{"fermi_level": "the host's own trapped hole's", "reaction": "N_O(+7) + v_La(0) + 3 e⁻ → N_O–v_La(+4)", "binding_eV": {"HSE06": 3.59}}, {"fermi_level": "mid-gap", "reaction": "N_O(-1) + v_La(-3) → N_O–v_La(0) + 4 e⁻", "binding_eV": {"HSE06": -0.13}}, {"fermi_level": "the conduction band's bottom", "reaction": "N_O(-1) + v_La(-3) → N_O–v_La(-4)", "binding_eV": {"HSE06": -0.71}}], "between_neutral_defects_in_HSE06": {"binding_eV": {"HSE06": 4.02}, "with_their_carriers_in_the_crystal": []}}, "stable_charges_in_HSE06": [4, 2, 1, 0, -3, -4], "charge_transition_levels": [{"transition": "(+4/+2)", "above_valence_band_eV": {"HSE06": 1.63, "PBE0": 2.01, "r2SCAN": 0.83, "r2SCAN_in_the_large_cell": 0.84}, "below_conduction_band_in_HSE06_eV": 3.68}, {"transition": "(+2/+1)", "above_valence_band_eV": {"HSE06": 2.44, "PBE0": 2.8, "r2SCAN": 1.6, "r2SCAN_in_the_large_cell": 1.59}, "below_conduction_band_in_HSE06_eV": 2.87}, {"transition": "(+1/0)", "above_valence_band_eV": {"HSE06": 2.48, "PBE0": 2.87, "r2SCAN": 1.7, "r2SCAN_in_the_large_cell": 1.67}, "below_conduction_band_in_HSE06_eV": 2.82}, {"transition": "(0/-3)", "above_valence_band_eV": {"HSE06": 2.71, "PBE0": 3.1, "r2SCAN": 1.94, "r2SCAN_in_the_large_cell": 1.94}, "below_conduction_band_in_HSE06_eV": 2.59}, {"transition": "(-3/-4)", "above_valence_band_eV": {"HSE06": 3.05, "PBE0": 3.46, "r2SCAN": 2.3, "r2SCAN_in_the_large_cell": 2.4}, "below_conduction_band_in_HSE06_eV": 2.25}], "levels_of_metastable_charges_between": [{"transition": "(+4/+3)", "above_valence_band_eV": {"HSE06": 1.84, "r2SCAN": 1.05}, "below_conduction_band_in_HSE06_eV": 3.47}, {"transition": "(+3/+2)", "above_valence_band_eV": {"HSE06": 1.42, "r2SCAN": 0.61}, "below_conduction_band_in_HSE06_eV": 3.89}, {"transition": "(0/-1)", "above_valence_band_eV": {"HSE06": 2.73, "PBE0": 3.12, "r2SCAN": 2.05, "r2SCAN_in_the_large_cell": 2.08}, "below_conduction_band_in_HSE06_eV": 2.57}, {"transition": "(-1/-2)", "above_valence_band_eV": {"HSE06": 2.78, "r2SCAN": 2.06}, "below_conduction_band_in_HSE06_eV": 2.52}, {"transition": "(-2/-3)", "above_valence_band_eV": {"HSE06": 2.63, "r2SCAN": 1.72}, "below_conduction_band_in_HSE06_eV": 2.68}], "parts_alone": {"N_O": {"stable_charges_in_HSE06": [7, 5, 4, 2, 0, -1], "charge_transition_levels": [{"transition": "(+7/+5)", "above_valence_band_eV": {"HSE06": 0.6, "PBE0": 0.96, "r2SCAN": -0.38, "r2SCAN_in_the_large_cell": -0.58}, "below_conduction_band_in_HSE06_eV": 4.71}, {"transition": "(+5/+4)", "above_valence_band_eV": {"HSE06": 1.08, "PBE0": 1.44, "r2SCAN": 0.3, "r2SCAN_in_the_large_cell": 0.41}, "below_conduction_band_in_HSE06_eV": 4.23}, {"transition": "(+4/+2)", "above_valence_band_eV": {"HSE06": 1.66, "PBE0": 2.04, "r2SCAN": 0.88, "r2SCAN_in_the_large_cell": 0.85}, "below_conduction_band_in_HSE06_eV": 3.64}, {"transition": "(+2/0)", "above_valence_band_eV": {"HSE06": 1.93, "PBE0": 2.3, "r2SCAN": 1.1, "r2SCAN_in_the_large_cell": 1.09}, "below_conduction_band_in_HSE06_eV": 3.38}, {"transition": "(0/-1)", "above_valence_band_eV": {"HSE06": 2.31, "PBE0": 2.71, "r2SCAN": 1.57, "r2SCAN_in_the_large_cell": 1.58}, "below_conduction_band_in_HSE06_eV": 3.0}], "levels_of_metastable_charges_between": [{"transition": "(+7/+6)", "above_valence_band_eV": {"HSE06": 0.89, "PBE0": 1.26}, "below_conduction_band_in_HSE06_eV": 4.42}, {"transition": "(+6/+5)", "above_valence_band_eV": {"HSE06": 0.31, "PBE0": 0.66}, "below_conduction_band_in_HSE06_eV": 5.0}, {"transition": "(+4/+3)", "above_valence_band_eV": {"HSE06": 1.72, "PBE0": 2.1, "r2SCAN": 0.91, "r2SCAN_in_the_large_cell": 0.77}, "below_conduction_band_in_HSE06_eV": 3.58}, {"transition": "(+3/+2)", "above_valence_band_eV": {"HSE06": 1.6, "PBE0": 1.98, "r2SCAN": 0.84, "r2SCAN_in_the_large_cell": 0.92}, "below_conduction_band_in_HSE06_eV": 3.7}, {"transition": "(+2/+1)", "above_valence_band_eV": {"HSE06": 2.08, "PBE0": 2.47, "r2SCAN": 1.34, "r2SCAN_in_the_large_cell": 1.29}, "below_conduction_band_in_HSE06_eV": 3.22}, {"transition": "(+1/0)", "above_valence_band_eV": {"HSE06": 1.77, "PBE0": 2.13, "r2SCAN": 0.86, "r2SCAN_in_the_large_cell": 0.89}, "below_conduction_band_in_HSE06_eV": 3.54}]}, "v_La": {"stable_charges_in_HSE06": [0, -1, -3], "charge_transition_levels": [{"transition": "(0/-1)", "above_valence_band_eV": {"HSE06": 1.08, "PBE0": 1.46, "r2SCAN": 0.44, "r2SCAN_in_the_large_cell": 0.48}, "below_conduction_band_in_HSE06_eV": 4.23}, {"transition": "(-1/-3)", "above_valence_band_eV": {"HSE06": 1.54, "PBE0": 1.91, "r2SCAN": 0.71, "r2SCAN_in_the_large_cell": 0.69}, "below_conduction_band_in_HSE06_eV": 3.77}], "levels_of_metastable_charges_between": [{"transition": "(-1/-2)", "above_valence_band_eV": {"HSE06": 2.1, "PBE0": 2.47, "r2SCAN": 1.03, "r2SCAN_in_the_large_cell": 0.99}, "below_conduction_band_in_HSE06_eV": 3.21}, {"transition": "(-2/-3)", "above_valence_band_eV": {"HSE06": 0.98, "PBE0": 1.36, "r2SCAN": 0.39, "r2SCAN_in_the_large_cell": 0.39}, "below_conduction_band_in_HSE06_eV": 4.33}]}}, "states": [{"method": "HSE06", "charge": 4, "stable_for_fermi_levels_eV": [0.0, 1.63], "net_spin_μB": 0, "structure": "One N lies between the sites, with 3 O at 1.23 to 1.27 Å and 2 La at 3.25 to 3.29 Å. A 7-fold site of La is empty, 1.08 Å from the N. A 4-fold site of O is empty, 2.82 Å from the N. The two empty sites are 2.37 Å apart. Of the host's other atoms, these have drawn apart: La–O from 2.37 to 3.10 Å and La–O from 2.37 to 3.09 Å.", "energy_eV": {"HSE06": 6440.23}, "of_which_Kumagai_Oba_correction_eV": -0.166, "nearest_atoms": ["N 0.96 0.57 0.41", "O 0.71 1.66 -0.10", "O 1.80 -0.21 -0.02", "O 0.35 0.25 1.47", "La -1.42 -3.26 -0.62", "La -3.53 0.39 -0.62", "O -3.26 0.20 1.78", "O -1.44 -2.95 1.78", "O -3.15 -1.80 -1.80", "La -1.56 -0.92 2.91", "O 0.45 -2.32 -2.00", "O -1.81 1.52 -2.03", "O 2.87 1.60 -2.16", "La 2.54 -0.90 2.83", "La 0.49 2.67 2.89", "O 0.51 0.31 -4.14", "La -1.45 -0.80 -3.48", "O 2.34 3.61 1.79", "O 4.30 0.24 1.79", "La 2.61 3.71 -0.63", "La 4.52 0.41 -0.63", "La 2.49 -0.76 -3.51", "La 0.54 2.56 -3.49"], "next_state_found": {"method": "HSE06", "higher_by_eV": {"HSE06": 0.43}, "net_spin_μB": 0, "structure": "One N lies between the sites, with 3 O at 1.23 to 1.26 Å and 2 La at 3.26 Å. A 7-fold site of La is empty, 1.12 Å from the N. A 4-fold site of O is empty, 2.52 Å from the N. The two empty sites are 2.45 Å apart. Of the host's other atoms, these have drawn apart: O–La from 2.37 to 3.19 Å and La–O from 2.37 to 3.19 Å."}}, {"method": "HSE06", "charge": 3, "stable_for_fermi_levels_eV": null, "net_spin_μB": 1, "structure": "One N lies between the sites, with 3 O at 1.31 to 1.34 Å and 2 La at 3.15 to 3.17 Å. A 7-fold site of La is empty, 1.02 Å from the N. A 4-fold site of O is empty, 2.72 Å from the N. The two empty sites are 2.37 Å apart. Of the host's other atoms, these have drawn apart: La–O from 2.37 to 3.12 Å and La–O from 2.37 to 3.10 Å. Its largest moments, in μB, are 0.49 on N, 0.17 on O, 0.17 on O and 0.12 on O.", "energy_eV": {"HSE06": 6442.07}, "of_which_Kumagai_Oba_correction_eV": -0.333}, {"method": "HSE06", "charge": 2, "stable_for_fermi_levels_eV": [1.63, 2.44], "net_spin_μB": 0, "structure": "One N lies between the sites, with 2 O at 1.23 to 1.26 Å and 1 La at 3.19 Å. A 7-fold site of La is empty, 1.18 Å from the N. A 4-fold site of O is empty, 2.12 Å from the N. The two empty sites are 2.37 Å apart.", "energy_eV": {"HSE06": 6443.489}, "of_which_Kumagai_Oba_correction_eV": -0.315, "nearest_atoms": ["N 0.48 -0.56 0.37", "O 1.16 -1.56 0.12", "O -0.12 -0.63 1.48", "La 1.86 2.53 -0.61", "La -2.34 2.57 -0.59", "O -2.36 -2.09 0.27", "O -0.25 3.26 -1.76", "O 1.57 2.44 1.80", "O -2.05 2.46 1.81", "La -0.25 1.53 2.97", "O -2.47 0.52 -2.07", "O -0.19 -3.49 -2.06", "O 2.10 0.45 -2.06", "La 1.81 -2.06 2.86", "O 3.58 -0.92 1.82", "La 3.77 -0.76 -0.60", "O -0.25 -0.84 -4.10", "La -0.30 1.42 -3.48", "La -2.19 -1.98 -3.44", "La 1.71 -1.97 -3.46"], "next_state_found": {"method": "HSE06", "higher_by_eV": {"HSE06": 0.07}, "net_spin_μB": 0, "structure": "One N lies between the sites, with 2 O at 1.24 Å and 2 La at 2.91 to 2.95 Å. A 7-fold site of La is empty, 1.50 Å from the N. A 4-fold site of O is empty, 1.18 Å from the N. The two empty sites are 2.45 Å apart. Of the host's other atoms, these have drawn apart: La–O from 2.37 to 3.18 Å and La–O from 2.37 to 3.23 Å."}}, {"method": "HSE06", "charge": 1, "stable_for_fermi_levels_eV": [2.44, 2.48], "net_spin_μB": 1, "structure": "One N lies between the sites, with 2 O at 1.35 to 1.37 Å and 3 La at 2.96 to 3.26 Å. A 7-fold site of La is empty, 1.33 Å from the N. A 4-fold site of O is empty, 2.22 Å from the N. The two empty sites are 2.37 Å apart. Its largest moments, in μB, are 0.65 on N, 0.17 on O and 0.14 on O.", "energy_eV": {"HSE06": 6445.926}, "of_which_Kumagai_Oba_correction_eV": -0.219, "nearest_atoms": ["N 0.56 -0.59 0.45", "O 1.30 -1.70 0.23", "O -0.15 -0.77 1.60", "La 1.81 2.52 -0.63", "La -2.40 2.59 -0.65", "O -2.46 -2.10 0.17", "O -0.28 3.25 -1.79", "O -2.09 2.46 1.74", "O 1.57 2.49 1.78", "La -0.27 1.47 2.83", "La 1.75 -2.01 2.76", "O -0.24 -3.47 -2.13", "O -2.53 0.55 -2.12", "O 2.05 0.47 -2.10", "La 3.63 -0.76 -0.56", "O 3.61 -0.86 1.88", "O -0.30 -0.83 -4.15", "La -0.34 1.43 -3.53", "La -2.24 -1.98 -3.48", "La 1.66 -1.97 -3.50", "La -2.26 -1.98 2.46", "O 3.75 1.46 0.19"], "next_state_found": {"method": "HSE06", "higher_by_eV": {"HSE06": 0.16}, "net_spin_μB": 1, "structure": "One N lies between the sites, with 2 O at 1.33 to 1.34 Å and 3 La at 2.72 to 3.29 Å. A 7-fold site of La is empty, 1.63 Å from the N. A 4-fold site of O is empty, 1.10 Å from the N. The two empty sites are 2.45 Å apart. Of the host's other atoms, these have drawn apart: La–O from 2.37 to 3.13 Å and La–O from 2.37 to 3.20 Å. Its largest moments, in μB, are 0.58 on N, 0.18 on O and 0.18 on O."}}, {"method": "HSE06", "charge": 0, "stable_for_fermi_levels_eV": [2.48, 2.71], "net_spin_μB": 2, "structure": "One O lies between the sites, with 4 La at 2.33 to 2.53 Å and 4 O at 2.86 to 2.94 Å. One N lies 0.66 Å from a 4-fold site of O, with 1 O at 1.23 Å and 3 La at 2.75 to 2.82 Å. One O lies between the sites, with 1 N at 1.23 Å, 6 O at 2.92 to 3.63 Å and 4 La at 2.96 to 3.30 Å. A 4-fold site of O is empty, 3.73 Å from the O, 3.34 Å from the N and 2.21 Å from the O. A 7-fold site of La is empty, 3.58 Å from the O, 1.74 Å from the N and 1.54 Å from the O. A 4-fold site of O is empty, 1.14 Å from the O, 2.42 Å from the N and 1.94 Å from the O. Its largest moments, in μB, are 1.18 on N and 0.66 on O.", "energy_eV": {"HSE06": 6448.409}, "of_which_Kumagai_Oba_correction_eV": 0, "nearest_atoms": ["O -0.47 0.36 -2.21", "N 1.01 1.06 0.74", "O 0.73 -0.10 0.44", "La -0.41 -1.96 -2.01", "La 1.58 1.45 -1.93", "La -2.46 1.51 -1.72", "La 1.68 -3.08 1.47", "La -2.53 -3.11 1.48", "La -0.44 0.38 -4.73", "O -2.51 1.53 0.59", "O -2.20 -2.94 -0.90", "O -0.42 -3.80 2.60", "O 1.39 -2.99 -0.93", "La 3.55 0.21 1.44", "La 1.46 3.76 1.41", "O -0.38 2.96 -3.42", "O -2.68 -1.08 -3.35", "O 1.85 -0.98 -3.29", "O 1.86 -1.02 2.98", "O -2.63 -1.06 2.93", "O 3.43 0.37 -0.97", "O -0.39 3.00 2.94", "O 1.53 3.60 -1.01", "O 3.34 2.47 2.75", "O 3.62 -2.00 0.69", "O -0.43 0.39 4.94"], "next_state_found": {"method": "HSE06", "higher_by_eV": {"HSE06": 0.09}, "net_spin_μB": 2, "structure": "One O lies between the sites, with 1 N at 1.23 Å, 2 La at 2.67 to 2.82 Å and 5 O at 3.15 to 3.40 Å. One N lies on a 6-fold site of O, with 1 O at 1.23 Å and 5 La at 2.81 to 2.97 Å. A 7-fold site of La is empty, 1.70 Å from the O and 2.54 Å from the N. A 4-fold site of O is empty, 1.86 Å from the O and 3.02 Å from the N. The two empty sites are 2.37 Å apart. Those two atoms are 1.23 Å apart. Of the host's other atoms, these have drawn together: O–La from 3.67 to 2.75 Å. Its largest moments, in μB, are 1.18 on N and 0.66 on O."}}, {"method": "HSE06", "charge": -1, "stable_for_fermi_levels_eV": null, "net_spin_μB": 1, "structure": "One O lies between the sites, with 1 N at 1.34 Å and 2 La at 2.44 to 2.56 Å. One N lies on a 6-fold site of O, with 1 O at 1.34 Å and 5 La at 2.62 to 2.86 Å. A 7-fold site of La is empty, 1.96 Å from the O and 2.86 Å from the N. A 4-fold site of O is empty, 1.93 Å from the O and 3.17 Å from the N. The two empty sites are 2.37 Å apart. Those two atoms are 1.34 Å apart. Of the host's other atoms, these have drawn together: O–La from 3.67 to 2.74 Å. Its largest moments, in μB, are 0.61 on N and 0.30 on O.", "energy_eV": {"HSE06": 6451.142}, "of_which_Kumagai_Oba_correction_eV": 0.28}, {"method": "HSE06", "charge": -2, "stable_for_fermi_levels_eV": null, "net_spin_μB": 0, "structure": "One N lies 0.81 Å from a 6-fold site of O, with 1 O at 1.41 Å and 5 La at 2.25 to 3.15 Å. A 4-fold site of O is empty, 2.41 Å from the N. A 7-fold site of La is empty, 4.17 Å from the N. The two empty sites are 2.37 Å apart. Of the host's other atoms, these have drawn together: O–La from 3.67 to 2.78 Å. Of the host's other atoms, these have drawn apart: La–O from 2.73 to 3.62 Å.", "energy_eV": {"HSE06": 6453.924}, "of_which_Kumagai_Oba_correction_eV": 0.672}, {"method": "HSE06", "charge": -3, "stable_for_fermi_levels_eV": [2.71, 3.05], "net_spin_μB": 1, "structure": "One N lies on a 6-fold site of O, with 5 La at 2.42 to 2.77 Å and 2 O at 3.00 to 3.01 Å. A 7-fold site of La is empty, 3.00 Å from the N. Of the host's other atoms, these have drawn together: O–La from 3.67 to 2.66 Å. Its largest moments, in μB, are 0.89 on N.", "energy_eV": {"HSE06": 6456.549}, "of_which_Kumagai_Oba_correction_eV": 1.259, "nearest_atoms": ["N 1.09 -0.62 0.82", "La 2.81 -1.63 2.19", "O -1.07 -1.80 -1.59", "O -3.19 1.85 -1.58", "O 1.02 1.83 -1.60", "La 2.82 0.62 -0.88", "La -1.11 -1.59 2.13", "La 0.88 -2.77 -0.88", "La 0.87 1.80 2.15", "O 2.85 0.66 2.88", "O 0.84 -2.81 2.88", "O -3.30 -0.68 0.81", "O -1.07 3.25 0.80", "O 2.89 -1.67 -1.54", "O -1.11 0.69 2.78", "O -1.09 0.64 -4.16", "La -3.06 1.79 2.14", "O 4.87 -0.53 0.71", "O 2.88 -3.97 0.67"], "next_state_found": {"method": "HSE06", "higher_by_eV": {"HSE06": 0.54}, "net_spin_μB": 1, "structure": "One N lies 0.95 Å from a 4-fold site of O, with 4 La at 2.36 to 2.62 Å and 3 O at 2.78 to 3.02 Å. A 7-fold site of La is empty, 3.40 Å from the N. Its largest moments, in μB, are 0.80 on N."}}, {"method": "HSE06", "charge": -4, "stable_for_fermi_levels_eV": [3.05, 5.31], "net_spin_μB": 0, "structure": "One N lies on a 4-fold site of O, with 3 La at 2.24 to 2.26 Å. A 7-fold site of La is empty, 2.52 Å from the N. Of the host's other atoms, these have drawn together: La–O from 3.67 to 2.58 Å.", "energy_eV": {"HSE06": 6459.601}, "of_which_Kumagai_Oba_correction_eV": 1.835, "nearest_atoms": ["N -1.04 0.61 -0.37", "La -2.79 -0.61 0.31", "La -0.88 2.74 0.30", "La -0.96 0.56 -2.62", "O 1.05 -3.04 -0.42", "O 3.16 0.61 -0.41", "O -2.94 -0.67 -2.16", "O -0.91 2.90 -2.17", "O 3.28 -1.93 1.96", "O -1.12 -2.01 2.03", "O 1.16 2.02 2.02", "O -2.97 1.71 1.95", "O 1.07 -0.61 -3.03", "O 1.04 -0.55 3.93", "La -0.92 0.56 3.26", "La 1.01 -2.84 3.29", "La 3.00 0.59 3.31", "O -2.89 3.94 -0.29"]}, {"method": "HSE06", "charge": -5, "stable_for_fermi_levels_eV": null, "net_spin_μB": 1, "structure": "One N lies 0.31 Å from a 6-fold site of O, with 5 La at 2.37 to 2.67 Å. A 7-fold site of La is empty, 3.03 Å from the N. Of the host's other atoms, these have drawn together: O–La from 3.67 to 2.63 Å. No atom near it has a moment of 0.1 μB.", "energy_eV": {"HSE06": 6465.023}, "of_which_Kumagai_Oba_correction_eV": 2.653}, {"method": "HSE06", "charge": -6, "stable_for_fermi_levels_eV": null, "net_spin_μB": 0, "structure": "One N lies 0.32 Å from a 6-fold site of O, with 5 La at 2.36 to 2.70 Å. A 7-fold site of La is empty, 3.04 Å from the N. Of the host's other atoms, these have drawn together: O–La from 3.67 to 2.65 Å.", "energy_eV": {"HSE06": 6470.542}, "of_which_Kumagai_Oba_correction_eV": 3.497}], "search": {"charges_tried": [-8, -7, -6, -5, -4, -3, -2, -1, 0, 1, 2, 3, 4, 5, 6], "r2SCAN_relaxations_in_the_small_cell": 930, "r2SCAN_relaxations_in_the_main_cell": 100, "HSE06_relaxations": 48}, "host_crystal": {"lattice": "relaxed in r²SCAN", "primitive_cell_Å": ["3.9357 0.0000 0.0000", "-1.9679 3.4085 0.0000", "0.0000 0.0000 6.1240"], "atoms_Å": ["La 0.0000 2.2723 1.5072", "La 1.9679 1.1362 4.6168", "O 0.0000 0.0000 0.0000", "O 0.0000 2.2723 3.9570", "O 1.9679 1.1362 2.1670"], "static_permittivity_in_r2SCAN_xx_yy_zz": [25.8, 25.8, 26.6], "supercells": {"small": {"atoms": 70, "nearest_image_Å": 10.4}, "main": {"atoms": 120, "nearest_image_Å": 13.6, "matrix": [[2, 4, 0], [2, -2, 0], [-1, -2, -2]], "k_point": [0.397, -0.188, -0.208]}, "large": {"atoms": 240, "nearest_image_Å": 17}}}, "notes_on_the_results": {"notes_with_values_in_HSE06_unless_they_name_another_method": ["N_O–v_La(+4) fits a point charge poorly, so its correction may be off by 0.2 eV, by a rough estimate.", "N_O–v_La(0) has more of the host's atoms off their sites than at -4, so its further carriers may be held by the rearranged host as much as by the defect.", "N_O–v_La(+6) has a state in which atoms of the host have joined or left their sites, which isn't counted, whether the host or a guest holds the further holes. It would lie under the less positive charges for a Fermi level below 0.64 eV.", "N_O(+7) has more of the host's atoms off their sites than at -1, so its further carriers may be held by the rearranged host as much as by the defect.", "N_O(+7) moves, in r²SCAN, by +0.36 eV in the large cell, so its energy isn't converged with the size.", "N_O(+7) fits a point charge poorly, so its correction may be off by 0.3 eV, by a rough estimate.", "N_O(+5) has more of the host's atoms off their sites than at -1, so its further carriers may be held by the rearranged host as much as by the defect.", "N_O(+5) fits a point charge poorly, so its correction may be off by 0.2 eV, by a rough estimate.", "N_O(+4) fits a point charge poorly, so its correction may be off by 0.2 eV, by a rough estimate.", "N_O(+3) has more of the host's atoms off their sites than at -1, so its further carriers may be held by the rearranged host as much as by the defect.", "N_O(+2) has more of the host's atoms off their sites than at -1, so its further carriers may be held by the rearranged host as much as by the defect.", "As the cell gives it, N_O would also take the charge -2 and -3 within 0.5 eV of the conduction band. That isn't counted, as those electrons may be the host's own, and so may those of any level as near to that band.", "In HSE06 with r²SCAN's changes in the large cell added, N_O(+3) would be stable from 1.58 to 1.69 eV, so the skipping of that charge may come from the cell's size.", "v_La(0) has more of the host's atoms off their sites than at -3, so its further carriers may be held by the rearranged host as much as by the defect.", "v_La(-1) has more of the host's atoms off their sites than at -3, so its further carriers may be held by the rearranged host as much as by the defect.", "v_La(+1) has a state in which atoms of the host have joined or left their sites to take the further holes, which isn't counted. It would lie under the less positive charges for a Fermi level below 1.19 eV.", "In HSE06 the host traps a hole by itself, 0.28 eV from the band's edge, so a further one that a defect holds no more than 0.05 eV deeper isn't counted."]}, "run_times": ["search of many r²SCAN relaxations, four at a time, in the small cell, 19 runs (69 to 70 atoms): 1,154 to 2,819 s each on 16 vCPUs (AMD EPYC).", "r²SCAN relaxation, in the main cell, 104 runs: 55 to 561 s each on 8 vCPUs (AMD EPYC, Intel Xeon).", "HSE06 band edges, in the primitive cell (5 atoms): 10 s on 32 vCPUs (AMD EPYC).", "r²SCAN band edges, in the primitive cell, 2 runs (5 atoms): 4 to 11 s each on 32 vCPUs (AMD EPYC).", "HSE06 relaxation, in the main cell, 49 runs: 6 to 27 s each on one H100.", "r²SCAN relaxation, in the large cell, 10 runs: 5 to 20 s each on one H100.", "PBE0 relaxation, in the main cell, 10 runs: 6 to 14 s each on one H100.", "PBE0 band edges, in the primitive cell (5 atoms): 8 s on 32 vCPUs (AMD EPYC)."]}